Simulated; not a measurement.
{"formula": "SrB2S4", "space_group": "R-3", "property": "surface energy and band edges", "of": {"face": "(0 1 -1 2)", "termination": "S, with SrB at 1.21 Å beneath it as cut"}, "method": {"name": "r²SCAN on a slab, with HSE06 for the band edges that are marked so", "program": "dft", "known_error": "In our tests on ten faces, ionisation energies were on average 0.4 eV off in HSE06 and 0.8 in r²SCAN, and up to 1.1 and 1.7 too low (MgO), and seven faces' affinities 0.3 and 0.4 eV off on average, and up to 0.9 and 1.2; the surface energy is untested."}, "notes": ["The band edges are the crystal's own, and leave out the face's states in the gap.", "The cut isn't flat, but goes round some atoms.", "The cut breaks 10.4 Sr–S (3.04 to 3.59 Å) bonds per nm², for the two new faces together.", "The slab is bare and stoichiometric. A learned potential (PET-OMat) chose its cut and starting positions, from which r²SCAN relaxed it, with its middle held. A reconstruction may have been missed.", "The remaining notes are on the crystal's structure and ground state.", "A real form can lie above another if it is made at high pressure or temperature. DFT can also misrank two forms, as r²SCAN puts rutile above anatase, and hcp Co above bcc.", "The gap in r²SCAN is typically 20 to 30% too narrow, by our tests."], "structure": {"cell": {"a": 8.687, "c": 21.778}, "sites": [["Sr", "3a", 0, 0, 0], ["Sr", "6c", 0, 0, 0.1937], ["B", "18f", 0.0333, 0.2159, 0.5816], ["S", "18f", 0.0353, 0.2305, 0.4146], ["S", "18f", 0.0437, 0.28, 0.9072]], "relaxed_in": "r²SCAN", "starting_structure": "a measured one from the Crystallography Open Database", "slab": {"atoms": 63, "thickness_A": 18.6, "surface_cell": {"a": 8.69, "b": 8.82, "gamma": 90.0}}}, "values": {"surface_energy_J_per_m2": 0.32, "ionisation_energy_eV": 6.77, "electron_affinity_eV": 3.46, "ionisation_energy_hse06_eV": 7.18, "electron_affinity_hse06_eV": 3.25, "gap_at_face_eV": 2.67, "filled_surface_states_above_valence_top_eV": 0.65, "tensile_surface_stress_averaged_over_directions_N_per_m": 0.3, "outer_atoms_move_out_from_slab_middle_A": {"S": 0.05}}, "ground_state": {"method": "r²SCAN", "program": "dft", "energy_above_hull_meV_per_atom": 13, "magnetic_order": "none"}, "notes_on_the_results": {"notes": ["The remaining notes are on the crystal's structure and ground state.", "The crystal lies 13 meV per atom above another structure of this formula, a measured one (COD 4027828) in space group P2_1/c."]}, "run_times": {"this_property": ["The learned potential PET-OMat, first guess at the structure, which DFT may not use (21 atoms): 12 s on 4 vCPUs (AMD EPYC).", "The learned potential PET-OMat, screening and relaxations of candidate slabs, 4 runs: from 82 s (at most 128 atoms, 1 face) to 9.1 min (at most 128 atoms, 13 faces) on 16 vCPUs (AMD EPYC), summing to 18 min.", "r²SCAN relaxation in a fixed cell, 7 runs (4 k-points, cell with vacuum): from 19 s (42 atoms, 7 steps) to 2.4 min (84 atoms, 18 steps) on 16 vCPUs (AMD EPYC), summing to 6.0 min.", "r²SCAN single point, 10 runs: from 11 s (42 atoms, 4 k-points, cell with vacuum) to 57 s (105 atoms, 6 k-points, cell with vacuum) on 16 vCPUs (AMD EPYC), summing to 4.1 min.", "r²SCAN single point, 4 runs: from 16 s (21 atoms, 36 k-points) to 19 s (21 atoms, 42 k-points) on 4 vCPUs (AMD EPYC), summing to 70 s.", "r²SCAN single point with band energies, 3 runs (cell with vacuum): from 26 s (63 atoms, 9 k-points, bands at 8 k-points) to 2.2 min (105 atoms, 6 k-points, bands at 17 k-points) on 16 vCPUs (AMD EPYC), summing to 3.6 min.", "r²SCAN single point with band energies (21 atoms, 16 k-points, bands at 1 k-point): 8 s on 4 vCPUs (AMD EPYC).", "HSE06 single point, 4 runs: from 12 s (21 atoms, 16 k-points) to 79 s (63 atoms, 2 k-points, cell with vacuum) on 16 vCPUs (AMD EPYC), summing to 3.2 min.", "Together these used 9.3 vCPU-hours.", "These runs were for 4 cuts of its faces together."]}}